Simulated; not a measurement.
{"formula": "ZnInGaO4", "space_group": "R3m", "property": "point defect", "of": {"defect": "Pb on In's site"}, "method": {"name": "r²SCAN supercell at one k-point, searched from several starting structures in PBEsol, corrected for its size, and set against HSE06's band edges, with the energies of the states that are stable or nearly so from a larger supercell of 175 atoms", "program": "VASP 6.6.1, with our DFT code for the band edges and the permittivity, and pydefect 0.10.1 for the correction", "known_error": "This sort of defect wasn't checked systematically, but donors' levels deeper than 0.1 eV were 0.4 eV from measured ones on average, and anion vacancies' 0.6 eV; formation energies were 0.5 eV off for Schottky and Frenkel pairs, nearly all in halides, and a like calculation of neutral oxygen vacancies was 0.8 eV off; those tests had no larger supercell."}, "notes": ["Charges from +1 to −1 were calculated, in a supercell of 63 atoms whose images lie 9.9 Å apart. There, at one mean-value k-point, away from Γ, VASP relaxed 13 defect structures with PBEsol, and then, with r²SCAN, the best at each charge that the defect held. A relaxation stops, often at its first step in the second functional, once it is predicted to gain under 4 meV more in the first or 8 meV in the second, and that gain is counted. One that runs out of steps may have up to 50 meV left. The size correction (after Kumagai and Oba) uses a static permittivity of 9.4 to 13.0 by axis.", "Spin–orbit coupling is left out, and could move a level in the 6p shell of Pb by half an eV or more, though hardly one in its 6s shell.", "The remaining notes are on the crystal's structure and ground state.", "The gap of an oxide of Zn, Cd, In or tetravalent Sn in r²SCAN is often half the real one."], "caution": "Some of these results are doubtful; see the notes after them.", "values": {"host_band_gap_eV": 3.01, "stable_charges": null, "transition_levels": [{"charges": "+1/0", "above_valence_band_eV": null, "below_conduction_band_eV": null}, {"charges": "0/-1", "above_valence_band_eV": null, "below_conduction_band_eV": null}], "formation_energy_with_fermi_level_at_valence_band_top_eV": {"+1": -1.38, "0": null, "-1": 3.86}, "formation_energy_with_fermi_level_in_mid_gap_eV": null, "growth_for_these_energies": {"favours_the_defect": "most", "chemical_potentials_from_elements_at_0_K_eV": {"Pb": -1.4, "In": -2.98}, "in_equilibrium_with": ["the phases into which the crystal would decompose, in its place", "O₂ gas at 1000 K and 1 bar", "solid In₂O₃ from the Materials Project", "solid PbO from the Materials Project"]}, "unpaired_electrons": {"+1": 0, "0": 1, "-1": 0}}, "structure": {"cell": {"a": 3.311, "c": 25.764}, "sites": [["Zn", "3a", 0, 0, 0], ["In", "3a", 0, 0, 0.2157], ["Ga", "3a", 0, 0, 0.4316], ["O", "3a", 0, 0, 0.0977], ["O", "3a", 0, 0, 0.3553], ["O", "3a", 0, 0, 0.5074], ["O", "3a", 0, 0, 0.9235]], "relaxed_in": "r²SCAN", "starting_structure": "a calculated one from the Materials Project"}, "ground_state": {"method": "r²SCAN", "program": "our DFT code", "energy_above_hull_meV_per_atom": 22, "magnetic_order": "none"}, "notes_on_the_results": {"notes": ["Aligned by the mean electrostatic potential, HSE06's valence-band top lies 0.96 eV below r²SCAN's, and its conduction-band bottom 0.29 eV above r²SCAN's, whose gap is 1.76 eV with the supercell's settings. Unless it is said below, a deep level stays put while those edges move, so its depth changes by that edge's shift.", "With r²SCAN, VASP also relaxed the states that are stable or nearly so in a larger supercell, of 175 atoms whose images lie 12.8 Å apart, and corrected them likewise. That changed their energies by 0.00 eV at +1, −0.02 eV at 0 with the electron trapped and −0.11 eV at −1. The results include those changes, while the structures, the relaxation that follows a capture and any other state's energy are the first cell's. Counting from the valence-band top, the first cell alone gave (+1/0) at 2.28 eV. Not all of that is settled.", "The charges' crossing (+1/−1) lies 2.62 eV above the valence-band top.", "At a charge of +1, it has 6 O at 2.19 Å, where In had 6 O at 2.19 Å. At a charge of −1, it has 6 O at 2.42 to 2.48 Å, where In had 6 O at 2.19 Å, and lies 0.3 Å off the site. At a charge of 0 the defect has the localised electron. 28% of its orbital is on one Pb, with 56% in all on six O nearby. The Pb's 6 bonds to O, of 2.19 Å, lengthen by 0.13 Å.", "These energies put the crystal 22 meV per atom above its competing phases of other formulas, which is within the functional's error, so it is taken as level with them, which narrows the chemical potentials' range or fixes them.", "The following capture's numbers are only for information, and aren't settled, since the energy of one of its two charges isn't. At a charge of 0 the defect can capture a hole from the valence-band top, which frees 2.26 eV. The atoms then move, by 1.9 amu^½ Å in mass-weighted distance, and give 1.02 eV to phonons, so the emission peaks at 1.24 eV. Of that relaxation, 0.31 eV is the correction for the cell's size, mostly for the ions' polarisation beyond it. The motion and its forces are only those within the cell. By the forces that set off that motion, the phonons' mean energy is 54 meV, and so the Huang–Rhys factor is 19. That makes the band 0.55 eV wide at half its height in the cold, and 0.62 eV at 300 K. The two states' parabolas cross 0.38 eV up, which is the classical barrier to capture without light. Any error in HSE06's gap passes into these energies.", "At a charge of 0 the electron is loosely trapped. In our tests such ones came out up to 1.1 eV deeper than in HSE06, so that charge's energy and levels aren't settled. That charge may be the lowest in mid-gap, so the energy there isn't settled.", "These numbers aren't settled, and are only for information. The charges that came out stable are +1, 0 and −1. With the Fermi level at the valence-band top, the formation energy came out at 0.88 eV at a charge of 0. A localised carrier's energy is from an orbital of the distorted cell without it, and moves with its band edge from r²SCAN to HSE06. Counted from the valence-band top, the runs put the level (+1/0) at 2.26 eV and the level (0/−1) at 2.98 eV. In mid-gap the formation energy came out at 0.13 eV.", "O₂ is taken as no richer than at 1000 K and 1 bar, and all else is at 0 K. With the Fermi level less than 1.38 eV above the valence-band top its energy is below zero, so it would form until it had pushed the Fermi level back.", "Only the nearest neighbours are listed, so longer bonds may be left out. HSE06 often makes so wide a gap too narrow, by a few tenths of an eV or, in the widest, by over 2 eV, so levels may lie further from one edge or both than is given, and one just inside the true gap may be missed. The edges' error also passes into the formation energies of charged states, and of those with a shallow or localised carrier.", "This defect has settled charges or levels only in DD-RSH-CAM, so no other functional confirms them.", "Across a series of dopants on In's site in this crystal, r²SCAN, HSE06 and DD-RSH-CAM only partly agree on the trend of the levels that all three give as values. Among 10 dopants, 23 pairs of those levels have the same charges and lie at least 5% of the gap apart in some functional, and all three put 18 of these pairs in the same order. That leaves out any level that one of them doesn't settle, on which they may agree less. On whether a dopant can turn positive, negative, both or neither anywhere in the gap, they agree for 10 of the 11 whose stable charges all three give."]}, "run_times": {"this_property": ["Our DFT code, r²SCAN single point (7 atoms, 121 k-points): 4 s on 4 vCPUs (AMD EPYC).", "Our DFT code, HSE06 single point with band energies (7 atoms, 121 k-points, bands at 3 k-points): 31 s on 16 vCPUs (AMD EPYC).", "Our DFT code, r²SCAN single point with band energies (7 atoms, 432 k-points, bands at 4 k-points): 5 s on 4 vCPUs (AMD EPYC).", "Our DFT code, r²SCAN DFPT Γ-point phonons, permittivity and Born charges with their ground state (7 atoms, 256 k-points, further k-points of its own for the field's response): 15 s on 16 vCPUs (AMD EPYC).", "pydefect, finite-size charge corrections, 20 runs: 2 to 7 s each on 4 vCPUs (AMD EPYC), summing to 59 s.", "Its runs, timed or not, include those on the perfect crystal, and any on an element, but not those behind its hull of competing phases."]}}